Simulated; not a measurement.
{"formula": "Zr8Cu", "space_group": "I4/mmm", "property": "Bader charges", "method": {"name": "r²SCAN, with Bader's analysis of the density", "program": "our DFT code", "known_error": "In our tests on over 100 crystals, our DFT code's and VASP's mean charges of an element differed by 0.01 e in the median, and by about 0.3 e at most, in perchlorates, where our DFT code's match a calculation with all the electrons."}, "notes": ["Sites are numbered by element in the order of the structure's list, and are given only where an element's atoms differ by 0.05 e or more.", "A Bader charge is not an oxidation state: in a salt it's usually smaller, and in an alloy it also counts how the atoms share the space.", "Our own script averages the atoms' charges, and gives any maximum of the density on a bond between two like atoms of a non-metal or metalloid to those atoms.", "Electrons between the atoms, as in an electride, count as an atom's unless the density has a maximum there."], "values": {"mean_charges_e": {"Zr": 0.17, "Cu": -1.32}, "charges_of_unlike_sites_e": {"Zr1": 0.09, "Zr2": 0.26}, "mean_basin_volumes_Å3": {"Zr": 21.8, "Cu": 22.7}, "electrons_outside_the_atoms_per_formula_unit": 0.06}, "structure": {"cell": {"a": 9.537, "c": 4.333}, "sites": [["Zr", "8h", 0.3362, 0.3362, 0], ["Zr", "8i", 0.3308, 0, 0], ["Cu", "2a", 0, 0, 0]], "relaxed_in": "r²SCAN", "starting_structure": "a calculated one from the Alexandria database"}, "ground_state": {"method": "r²SCAN", "program": "our DFT code", "energy_above_hull_meV_per_atom": 127, "magnetic_order": "none"}, "notes_on_the_results": {"notes": ["The density has maxima away from the nuclei, whose 0.06 electrons per formula unit belong to no atom."]}, "run_times": {"this_property": ["Our DFT code, r²SCAN single point with Bader charges (9 atoms, 648 k-points): 51 s on 4 vCPUs (Intel Xeon)."]}}